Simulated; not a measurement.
{"series": "H on the dangling bonds in a stack of GeO₂ on Ge(110)", "what_changes": "the site", "about": "These values are gathered from the members' own records, and the series may have further members that aren't given here. A pair of members is compared in the methods that have both. The methods disagree on it if two put it in opposite orders, each by more than any stated margin, and it's otherwise too close to tell if one is within that margin. Signs are counted likewise. A percentage is null where the mean size is within the margin. Agreement between methods doesn't show that they're right.", "quantities": [{"quantity": "the binding energy against the free atoms or radicals, in eV, with the Fermi level at mid-gap in Ge", "methods_and_checks": ["Plane-wave PAW DFT, with waves that fade out about a cutoff of 510 eV and end at 561, the one k-point (¼, ¼, ¼) and 0.01 eV of Gaussian smearing. The meta-GGA r²SCAN and the screened hybrid HSE06 each relaxed all the atoms, at a fixed lattice. The learned potential PET-MAD proposed the forms. Each defect is in its lowest held charge, and a group such as OH is whole unless a note says otherwise. A layer's band edges are calculated apart, in the same functional on a k-mesh, and lined up by the potential at its inner atoms. They are the bulk material's, and lack a thin layer's confinement, though a monolayer's are those of the lone sheet. A crystal's have r²SCAN's shift from spin–orbit coupling, which nothing else has, and a glass's lie in the tails of its bands. Against 10 measured activation energies of H₂'s reaction with dangling bonds and of the H's loss, with zero-point terms, HSE06 was 0.35 eV off on average (16% of their size). That missed our marks, but beat predicting no change between like cases. The others' mean misses were: HISS 0.36 eV (17%), r²SCAN 0.39 eV (18%). At the Si and Ge of a channel, its barriers counted from H₂ in the gas were on average 0.33 eV too low (21%), and its energies to free an H atom 0.48 eV too high (18%). Some of the measured barriers count from H₂ dissolved in the oxide, which could move that first error by 0.1 eV (6%) either way. Those are all in Si, SiGe, SiC or SiO₂, and no other material's, passivant's or step's energy was checked. r²SCAN's anharmonic X–H stretches were on average 2.6% from 12 measured ones, some of them on free surfaces. That failed our check, as it did no better between like cases than predicting no change. Against 10 measured levels of dangling bonds at Si and SiC under SiO₂, HSE06 was 0.58 eV off on average (28% of the gap). That failed our check, as it did no better between like cases than predicting no change. On Si its +1/0 levels were on average 0.31 eV too low (28%), and its 0/−1 levels 0.13 eV too high (12%). On SiC those of a C adatom over a second-layer C, which may not be the measured centre, were 2.01 eV too high (62%). Against 46 measured levels of main-group defects in bulk crystals, placed in the middle of such stacks' channels, HSE06 gave a value for 43, and was 0.13 eV off on average (7% of the gap). That missed our marks, but beat predicting no change between like cases. Against 24 measured levels of transition metals placed likewise, HSE06 was 0.18 eV off on average (13% of the gap). That passed our check. Against 9 measured levels in insulators, which are less surely assigned, HSE06 gave a value for 7, and was 0.54 eV off on average (8% of the insulator's calculated gap), mostly too low. That missed our marks, but beat predicting no change between like cases. Against 36 measured valence offsets at insulators, HSE06 was 0.73 eV off on average (36% of their size), mostly too low. That missed our marks, but beat predicting no change between like cases. HSE06's isotropic hyperfine couplings were a median of 22% from 9 measured ones. That missed our marks, but beat predicting no change between like cases. For GeO₂ on Ge(110), the HSE06 barrier for holes from Ge into amorphous GeO₂, as a mean over its interfaces, is 0.70 eV (17%) under the median of 3 laboratories' measurements, which span 0.9 eV."], "members": [{"member": "a dangling bond on Ge, backed by three Ge, at H97, 0.9 Å into the Ge from interface 1, Ge(110) under GeO₂", "note": "At mid-gap HSE06 has the charge −1 when bare, and 0 with the passivant.", "HSE06": 2.87, "HISS": 3.12, "r²SCAN": 2.9}, {"member": "a dangling bond on Ge, backed by three O, at H100, 2.0 Å into the amorphous GeO₂ from interface 2, Ge(110) under GeO₂", "HSE06": 3.43, "HISS": 3.59, "r²SCAN": 3.4}, {"member": "a dangling bond on O, backed by one Ge, at H102, 1.6 Å into the amorphous GeO₂ from interface 1, Ge(110) under GeO₂", "note": "Bare: In HSE06's charge +1 and 0 every held start rebonded, so that the defect left the site at which it was made, or spread into the glass. A level to a charge that stayed includes that rearrangement, which needn't be undone when the carrier returns. Bare: In r²SCAN charge +1 lies 0.54 eV lower, by its relaxation alone, once the defect has moved to a site nearby, which isn't counted here. Bare: In r²SCAN charge −1 lies 0.54 eV lower, by its relaxation alone, once the defect has moved to a site nearby, which isn't counted here. Bare: In charge +1 the atoms ended in different forms in HSE06 and r²SCAN, so part of their difference is one of structure. Bare: In HSE06's charge 0 the defect's rebonding has left Ge83 short of a bond, about 5 Å away and 2.9 Å into the Ge from interface 1, Ge(110) under GeO₂. In charge 0 an unpaired electron is centred there. A carrier on such an atom counts as staying at the defect, but the place given and the model of the images don't follow it there. ", "HSE06": 3.77, "HISS": 3.85, "r²SCAN": 3.68}], "agreement": {"margin": 0.05, "all methods": {"on_each_member's_sign": {"agree": 3, "disagree": 0}, "on_each_pair's_order": {"agree": 3, "disagree": 0}}, "HISS against HSE06": {"on_each_member's_sign": {"agree": 3, "disagree": 0}, "on_each_pair's_order": {"agree": 3, "disagree": 0}, "mean_difference": 0.163, "mean_absolute_difference_as_percent_of_the_mean_size": 4.9, "mean_absolute_difference_in_changes_between_members_as_percent_of_their_mean_size": 18.9}, "r²SCAN against HSE06": {"on_each_member's_sign": {"agree": 3, "disagree": 0}, "on_each_pair's_order": {"agree": 3, "disagree": 0}, "mean_difference": -0.03, "mean_absolute_difference_as_percent_of_the_mean_size": 1.5, "mean_absolute_difference_in_changes_between_members_as_percent_of_their_mean_size": 13.3}}}, {"quantity": "the energy that passivation takes up, in eV, with atoms exchanged with their elements and the Fermi level at mid-gap in Ge", "methods_and_checks": ["Plane-wave PAW DFT, with waves that fade out about a cutoff of 510 eV and end at 561, the one k-point (¼, ¼, ¼) and 0.01 eV of Gaussian smearing. The meta-GGA r²SCAN and the screened hybrid HSE06 each relaxed all the atoms, at a fixed lattice. The learned potential PET-MAD proposed the forms. Each defect is in its lowest held charge, and a group such as OH is whole unless a note says otherwise. A layer's band edges are calculated apart, in the same functional on a k-mesh, and lined up by the potential at its inner atoms. They are the bulk material's, and lack a thin layer's confinement, though a monolayer's are those of the lone sheet. A crystal's have r²SCAN's shift from spin–orbit coupling, which nothing else has, and a glass's lie in the tails of its bands. Against 10 measured activation energies of H₂'s reaction with dangling bonds and of the H's loss, with zero-point terms, HSE06 was 0.35 eV off on average (16% of their size). That missed our marks, but beat predicting no change between like cases. The others' mean misses were: HISS 0.36 eV (17%), r²SCAN 0.39 eV (18%). At the Si and Ge of a channel, its barriers counted from H₂ in the gas were on average 0.33 eV too low (21%), and its energies to free an H atom 0.48 eV too high (18%). Some of the measured barriers count from H₂ dissolved in the oxide, which could move that first error by 0.1 eV (6%) either way. Those are all in Si, SiGe, SiC or SiO₂, and no other material's, passivant's or step's energy was checked. r²SCAN's anharmonic X–H stretches were on average 2.6% from 12 measured ones, some of them on free surfaces. That failed our check, as it did no better between like cases than predicting no change. Against 10 measured levels of dangling bonds at Si and SiC under SiO₂, HSE06 was 0.58 eV off on average (28% of the gap). That failed our check, as it did no better between like cases than predicting no change. On Si its +1/0 levels were on average 0.31 eV too low (28%), and its 0/−1 levels 0.13 eV too high (12%). On SiC those of a C adatom over a second-layer C, which may not be the measured centre, were 2.01 eV too high (62%). Against 46 measured levels of main-group defects in bulk crystals, placed in the middle of such stacks' channels, HSE06 gave a value for 43, and was 0.13 eV off on average (7% of the gap). That missed our marks, but beat predicting no change between like cases. Against 24 measured levels of transition metals placed likewise, HSE06 was 0.18 eV off on average (13% of the gap). That passed our check. Against 9 measured levels in insulators, which are less surely assigned, HSE06 gave a value for 7, and was 0.54 eV off on average (8% of the insulator's calculated gap), mostly too low. That missed our marks, but beat predicting no change between like cases. Against 36 measured valence offsets at insulators, HSE06 was 0.73 eV off on average (36% of their size), mostly too low. That missed our marks, but beat predicting no change between like cases. HSE06's isotropic hyperfine couplings were a median of 22% from 9 measured ones. That missed our marks, but beat predicting no change between like cases. For GeO₂ on Ge(110), the HSE06 barrier for holes from Ge into amorphous GeO₂, as a mean over its interfaces, is 0.70 eV (17%) under the median of 3 laboratories' measurements, which span 0.9 eV."], "members": [{"member": "a dangling bond on Ge, backed by three Ge, at H97, 0.9 Å into the Ge from interface 1, Ge(110) under GeO₂", "note": "At mid-gap HSE06 has the charge −1 when bare, and 0 with the passivant.", "HSE06": -0.61, "HISS": -0.85, "r²SCAN": -0.56}, {"member": "a dangling bond on Ge, backed by three O, at H100, 2.0 Å into the amorphous GeO₂ from interface 2, Ge(110) under GeO₂", "HSE06": -1.16, "HISS": -1.33, "r²SCAN": -1.07}, {"member": "a dangling bond on O, backed by one Ge, at H102, 1.6 Å into the amorphous GeO₂ from interface 1, Ge(110) under GeO₂", "note": "Bare: In HSE06's charge +1 and 0 every held start rebonded, so that the defect left the site at which it was made, or spread into the glass. A level to a charge that stayed includes that rearrangement, which needn't be undone when the carrier returns. Bare: In r²SCAN charge +1 lies 0.54 eV lower, by its relaxation alone, once the defect has moved to a site nearby, which isn't counted here. Bare: In r²SCAN charge −1 lies 0.54 eV lower, by its relaxation alone, once the defect has moved to a site nearby, which isn't counted here. Bare: In charge +1 the atoms ended in different forms in HSE06 and r²SCAN, so part of their difference is one of structure. Bare: In HSE06's charge 0 the defect's rebonding has left Ge83 short of a bond, about 5 Å away and 2.9 Å into the Ge from interface 1, Ge(110) under GeO₂. In charge 0 an unpaired electron is centred there. A carrier on such an atom counts as staying at the defect, but the place given and the model of the images don't follow it there. ", "HSE06": -1.51, "HISS": -1.59, "r²SCAN": -1.34}], "agreement": {"margin": 0.05, "all methods": {"on_each_member's_sign": {"agree": 3, "disagree": 0}, "on_each_pair's_order": {"agree": 3, "disagree": 0}}, "HISS against HSE06": {"on_each_member's_sign": {"agree": 3, "disagree": 0}, "on_each_pair's_order": {"agree": 3, "disagree": 0}, "mean_difference": -0.163, "mean_absolute_difference_as_percent_of_the_mean_size": 14.9, "mean_absolute_difference_in_changes_between_members_as_percent_of_their_mean_size": 17.8}, "r²SCAN against HSE06": {"on_each_member's_sign": {"agree": 3, "disagree": 0}, "on_each_pair's_order": {"agree": 3, "disagree": 0}, "mean_difference": 0.103, "mean_absolute_difference_as_percent_of_the_mean_size": 9.5, "mean_absolute_difference_in_changes_between_members_as_percent_of_their_mean_size": 13.3}}}]}